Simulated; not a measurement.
{"material": "amorphous SiO₂/largely crystalline HfO₂ with an oxide layer of 75% Nb and 25% Y", "family": "dipole layers between amorphous silica and largely crystalline hafnia", "design": {"dopant": "Y", "codopant": "Nb", "share": 75}, "added_cations_1e14_per_cm2": {"Nb": 5.44, "Y": 1.81}, "method": "Learned potentials made this structure. NEP89 quenched the two films, and PET-MAD relaxed them, and then, with every mass set to 25 u, melted the middle of the stack at 5000 K, held it at 3200 K for 4.5 ps, cooled it to 1400 K in 9 ps and then to 100 K, and relaxed it. r²SCAN at 500 eV (PAW, Γ point, dipole correction) then relaxed it for up to 12 steps, towards 0.12 eV/Å. Atoms tagged 0 stayed where the potentials put them, and those tagged 2 moved as one body. The undoped stacks' and crystalline oxides' values were calculated beforehand in the DFT code, with the same PAW files. A threshold shift is the vacuum step of a blank, which is the same stack with a layer of HfO₂, less this stack's.", "check_against_measurements": "This method missed its check: for six elements, differences between mean shifts were 0.32 V off, where 0.25 was allowed and predicting no change gives 0.44. That supports a large change's direction, and not its size. The other quantities are unchecked. No measured shift was compared for Nb. Measured with Y alone, in other stacks: −0.14 V for 0.1 nm of its oxide, and −0.22 V for 0.7 nm (Zheng et al., IEEE Transactions on Electron Devices, 2022).", "limits": "There is no silicon channel, gate metal or fixed charge, and the layer was put at the interface by hand. The potentials have no explicit long-range electrostatics. PET-MAD's energies favour large dipoles more than r²SCAN's do, so it probably exaggerates differences between layers. The slab's free faces can set its gap. The melt's height is fixed by an assumed volume for each oxide, which the added thickness mostly repeats.", "note": "This is one small glass. Its step scatters from glass to glass by 0.6 to 1.2 V, depending on the layer, so only the mean of many is a prediction. A state's shares are as the DFT code divides it among the atoms, and another division would give other shares.", "zero_of_the_shifts": "The blank only adds HfO₂ to HfO₂, which should shift nothing, yet its vacuum step lies 0.26 ± 0.05 V from that of the stack with no layer, for an unknown cause. So the zero of these shifts is unsure by about that much, and those from the blank were mostly more negative than the measured ones. This layer's mean shift is negative from the blank and positive from the stack with no layer, so the calculation doesn't show which way it moves a threshold.", "threshold_shift_of_all_cells_V": {"mean": -0.268, "standard_error": 0.062, "cells": 126, "mean_from_the_stack_with_no_layer": 0.007}, "r2SCAN": {"vacuum_step_hafnia_less_silica_eV": -0.796, "slab_gap_eV": 2.774, "highest_filled_state_shares": {"O": 0.94, "Si": 0.01, "Hf": 0.05, "Y": 0.0, "Nb": 0.0}, "lowest_empty_state_shares": {"O": 0.3, "Si": 0.01, "Hf": 0.01, "Y": 0.0, "Nb": 0.67}, "threshold_shift_V": -0.906, "largest_force_left_eV_per_angstrom": 0.885, "dopants": {"Nb": {"effective_coordination_number": 4.67, "oxygen_bond_angstrom": 1.921, "share_of_its_oxygens_on_Si": 0.3, "share_of_its_oxygens_on_Hf": 0.35}, "Y": {"effective_coordination_number": 5.31, "oxygen_bond_angstrom": 2.236, "share_of_its_oxygens_on_Si": 0.8, "share_of_its_oxygens_on_Hf": 0.2}}, "Si_O_Si_bridges": 39, "oxygens_on_one_Si": 18, "O_O_bonds": 0}, "structure_from_the_learned_potentials": {"cell_angstrom": [10.5, 10.5, 29.0], "elements": "O O O O O Si Si Si Si O Si Si O O O O O O O O Si Si O O Si Si O O O O Si O O Si Si O O Si O O Si Si Si Si O Si O O O O O O Si Si O O O Si O O O O O Si O O O O O Si O O Hf O Hf Hf Hf Hf O O O O O O O O O O O Hf O O O O O O O O O O O O O O Hf Hf Hf O O O O O Hf Hf Hf O O O O O Hf Hf Hf Hf Hf Hf O Hf O Hf Hf O O O O O Hf Hf O O Hf O O O O O Y O O Nb O Nb O O O O O O O Y O O O Nb Nb O Nb Nb O O", "tags": "01101001111001001110010101100011110000111111101110000111000000000011100122111121112121122122212112121221121221212121121212212222112211112122211211111111111111111111111111", "positions_angstrom": [[1.5, 6.109, 8.365], [8.665, 1.591, 11.983], [0.771, 7.436, 17.679], [9.453, 1.032, 5.038], [8.494, 6.538, 12.643], [4.208, 8.184, 6.044], [9.647, 2.476, 5.833], [10.215, 8.48, 11.29], [1.918, 9.818, 9.805], [4.562, 4.903, 11.297], [7.245, 4.103, 9.347], [3.072, 6.487, 8.232], [7.533, 4.379, 7.735], [2.13, 3.427, 16.049], [8.498, 3.562, 5.42], [2.8, 2.696, 7.358], [3.303, 2.656, 10.954], [0.255, 7.752, 12.64], [1.908, 4.785, 11.082], [9.347, 2.106, 7.396], [7.524, 4.675, 6.148], [4.31, 10.296, 14.848], [7.769, 8.031, 7.477], [8.506, 3.266, 9.946], [6.704, 9.218, 7.507], [0.486, 7.381, 8.601], [7.153, 5.496, 10.202], [3.265, 4.152, 5.273], [8.193, 6.123, 5.764], [9.105, 8.671, 5.237], [1.816, 3.225, 11.58], [0.832, 9.832, 16.425], [9.311, 0.798, 9.549], [8.608, 1.988, 13.583], [9.963, 10.041, 5.55], [0.976, 9.902, 5.03], [5.645, 8.907, 6.322], [2.952, 1.328, 8.222], [3.22, 9.108, 14.693], [1.987, 0.92, 9.49], [4.806, 3.318, 11.016], [3.189, 5.792, 11.16], [9.412, 2.08, 10.581], [0.585, 6.473, 18.907], [10.191, 7.408, 10.018], [2.338, 2.895, 5.801], [3.516, 9.516, 10.244], [3.498, 6.631, 9.786], [5.84, 3.278, 9.732], [3.351, 7.867, 7.397], [0.69, 3.065, 5.669], [9.98, 10.101, 7.172], [4.397, 5.188, 5.911], [4.966, 10.222, 9.647], [5.835, 9.097, 8.872], [5.556, 2.812, 12.397], [5.934, 4.643, 5.708], [2.359, 10.478, 5.646], [3.961, 5.355, 7.48], [3.424, 9.337, 5.224], [2.252, 0.192, 7.278], [2.692, 1.472, 5.051], [4.458, 0.77, 8.486], [8.807, 7.499, 6.37], [10.143, 7.243, 7.233], [4.354, 6.725, 5.296], [1.361, 8.759, 8.721], [6.154, 5.496, 13.388], [0.427, 2.583, 10.932], [9.003, 0.622, 7.954], [7.481, 0.161, 7.524], [1.756, 3.094, 13.184], [4.074, 5.035, 23.541], [5.224, 3.284, 23.966], [6.99, 0.821, 16.29], [5.629, 3.312, 18.68], [8.074, 5.074, 19.863], [3.311, 8.731, 19.923], [10.474, 3.294, 23.97], [9.529, 6.305, 19.319], [1.283, 5.002, 18.525], [1.676, 3.233, 20.269], [2.782, 3.291, 23.916], [4.325, 10.396, 19.997], [5.544, 5.035, 22.152], [9.342, 3.465, 19.667], [7.036, 1.815, 18.112], [5.543, 8.537, 22.149], [10.47, 10.292, 23.964], [7.89, 8.536, 19.699], [8.028, 10.291, 23.915], [8.07, 8.541, 21.958], [5.545, 1.538, 22.147], [6.897, 3.232, 20.329], [2.779, 10.288, 23.912], [5.919, 7.988, 11.841], [7.04, 6.772, 20.403], [2.823, 1.543, 21.957], [1.303, 6.947, 14.987], [2.821, 8.542, 21.952], [5.0, 10.312, 13.401], [5.221, 10.287, 23.962], [5.219, 6.785, 23.964], [10.212, 3.302, 16.558], [2.117, 8.268, 16.357], [1.409, 10.293, 22.439], [3.074, 1.456, 19.837], [8.072, 5.039, 21.96], [10.47, 6.79, 23.966], [1.696, 10.292, 20.338], [8.027, 6.794, 23.915], [3.815, 7.35, 16.862], [6.663, 3.287, 22.44], [8.19, 1.594, 19.788], [1.412, 3.294, 22.441], [4.208, 4.705, 18.001], [4.208, 3.262, 20.114], [8.074, 1.543, 21.959], [6.751, 8.055, 18.082], [8.031, 3.291, 23.917], [3.017, 4.985, 19.755], [4.072, 8.536, 23.538], [9.322, 8.54, 23.543], [5.299, 6.561, 17.773], [6.658, 6.787, 22.44], [9.325, 5.04, 23.544], [2.778, 6.792, 23.908], [4.077, 1.537, 23.54], [4.14, 6.815, 19.646], [0.419, 3.015, 18.48], [6.66, 10.288, 22.44], [0.293, 8.542, 22.153], [6.364, 6.574, 16.044], [9.664, 9.075, 19.242], [8.104, 9.8, 16.698], [2.536, 9.216, 18.212], [9.326, 1.542, 23.544], [0.622, 10.115, 18.332], [0.295, 1.546, 22.153], [2.823, 5.037, 21.955], [1.408, 6.791, 22.437], [5.973, 2.65, 15.688], [4.29, 2.037, 17.761], [0.293, 5.041, 22.151], [8.815, 9.165, 11.496], [3.507, 1.224, 15.068], [3.788, 8.719, 12.444], [7.92, 3.421, 13.846], [4.294, 4.132, 14.757], [7.487, 8.067, 15.946], [10.323, 4.806, 14.077], [0.586, 3.318, 14.88], [9.137, 7.217, 15.509], [5.381, 10.229, 16.067], [1.566, 6.803, 20.222], [5.768, 0.322, 10.851], [7.088, 8.662, 14.31], [1.749, 1.5, 18.296], [7.208, 10.342, 20.26], [7.062, 9.999, 12.44], [3.078, 6.786, 12.377], [10.089, 1.862, 14.206], [7.652, 0.888, 14.281], [6.894, 6.397, 11.896], [5.973, 3.745, 13.977], [1.024, 9.536, 11.122], [10.257, 6.697, 14.11], [3.853, 2.744, 16.05], [9.788, 1.219, 18.682], [6.772, 4.954, 18.343]]}, "structure_after_r2SCAN": {"cell_angstrom": [10.5, 10.5, 29.0], "elements": "O O O O O Si Si Si Si O Si Si O O O O O O O O Si Si O O Si Si O O O O Si O O Si Si O O Si O O Si Si Si Si O Si O O O O O O Si Si O O O Si O O O O O Si O O O O O Si O O Hf O Hf Hf Hf Hf O O O O O O O O O O O Hf O O O O O O O O O O O O O O Hf Hf Hf O O O O O Hf Hf Hf O O O O O Hf Hf Hf Hf Hf Hf O Hf O Hf Hf O O O O O Hf Hf O O Hf O O O O O Y O O Nb O Nb O O O O O O O Y O O O Nb Nb O Nb Nb O O", "tags": "01101001111001001110010101100011110000111111101110000111000000000011100122111121112121122122212112121221121221212121121212212222112211112122211211111111111111111111111111", "positions_angstrom": [[1.5, 6.109, 8.365], [8.708, 1.543, 11.884], [1.273, 6.801, 17.372], [9.453, 1.032, 5.038], [9.006, 6.195, 12.554], [4.208, 8.184, 6.044], [9.647, 2.476, 5.833], [10.265, 8.344, 11.285], [1.876, 9.837, 9.803], [4.632, 4.818, 11.121], [7.416, 4.115, 9.379], [3.072, 6.487, 8.232], [7.533, 4.379, 7.735], [2.364, 3.104, 15.991], [8.498, 3.562, 5.42], [2.8, 2.696, 7.358], [3.541, 2.505, 10.98], [0.535, 7.764, 12.602], [2.018, 4.62, 11.042], [9.347, 2.106, 7.396], [7.524, 4.675, 6.148], [4.436, 10.134, 14.697], [7.769, 8.031, 7.477], [8.759, 3.339, 9.899], [6.704, 9.218, 7.507], [0.51, 7.375, 8.581], [7.354, 5.559, 10.172], [3.265, 4.152, 5.273], [8.193, 6.123, 5.764], [9.105, 8.671, 5.237], [2.022, 3.058, 11.534], [1.128, 9.236, 16.179], [9.341, 0.77, 9.539], [8.747, 1.853, 13.506], [9.963, 10.041, 5.55], [0.976, 9.902, 5.03], [5.645, 8.907, 6.322], [2.952, 1.328, 8.222], [3.399, 8.912, 14.495], [1.984, 0.935, 9.481], [5.026, 3.258, 11.113], [3.275, 5.669, 11.107], [9.543, 2.071, 10.543], [1.034, 5.881, 18.616], [10.259, 7.296, 10.007], [2.338, 2.895, 5.801], [3.488, 9.536, 10.248], [3.489, 6.63, 9.785], [6.114, 3.21, 9.855], [3.351, 7.867, 7.397], [0.69, 3.065, 5.669], [9.98, 10.101, 7.172], [4.397, 5.188, 5.911], [4.951, 10.228, 9.63], [5.816, 9.088, 8.863], [5.774, 3.005, 12.577], [5.934, 4.643, 5.708], [2.359, 10.478, 5.646], [3.961, 5.355, 7.48], [3.424, 9.337, 5.224], [2.252, 0.192, 7.278], [2.692, 1.472, 5.051], [4.458, 0.77, 8.486], [8.807, 7.499, 6.37], [10.143, 7.243, 7.233], [4.354, 6.725, 5.296], [1.372, 8.755, 8.71], [6.398, 5.587, 12.943], [0.567, 2.465, 10.963], [9.003, 0.622, 7.954], [7.481, 0.161, 7.524], [2.018, 2.866, 13.134], [4.55, 4.459, 23.221], [5.7, 2.708, 23.646], [7.154, 0.421, 16.045], [6.103, 2.727, 18.343], [8.512, 4.504, 19.552], [3.742, 8.169, 19.592], [10.95, 2.718, 23.65], [9.973, 5.693, 18.977], [1.727, 4.405, 18.302], [2.16, 2.637, 19.966], [3.258, 2.716, 23.596], [4.771, 9.807, 19.673], [6.021, 4.459, 21.832], [9.791, 2.878, 19.415], [7.458, 1.227, 17.873], [6.02, 7.961, 21.829], [10.947, 9.717, 23.645], [8.256, 7.964, 19.343], [8.505, 9.715, 23.595], [8.547, 7.965, 21.638], [6.021, 0.962, 21.827], [7.35, 2.668, 20.009], [3.255, 9.713, 23.592], [6.049, 8.03, 11.608], [7.493, 6.209, 20.075], [3.299, 0.968, 21.637], [1.674, 6.487, 14.702], [3.298, 7.966, 21.633], [5.149, 10.172, 13.259], [5.697, 9.712, 23.642], [5.695, 6.21, 23.644], [10.427, 2.818, 16.414], [2.527, 7.755, 16.047], [1.886, 9.718, 22.119], [3.537, 0.901, 19.484], [8.548, 4.464, 21.64], [10.946, 6.214, 23.646], [2.154, 9.689, 20.015], [8.503, 6.218, 23.595], [4.32, 6.862, 16.361], [7.139, 2.712, 22.12], [8.642, 1.028, 19.52], [1.889, 2.718, 22.121], [4.556, 4.073, 17.617], [4.686, 2.755, 19.829], [8.55, 0.967, 21.639], [7.074, 7.404, 17.665], [8.507, 2.715, 23.597], [3.446, 4.393, 19.506], [4.548, 7.961, 23.218], [9.798, 7.964, 23.223], [5.652, 5.926, 17.35], [7.135, 6.211, 22.121], [9.801, 4.464, 23.224], [3.254, 6.216, 23.588], [4.553, 0.961, 23.221], [4.561, 6.213, 19.216], [0.839, 2.44, 18.187], [7.136, 9.713, 22.12], [0.77, 7.966, 21.833], [6.833, 5.755, 15.594], [10.021, 8.466, 18.868], [8.201, 9.3, 16.321], [2.972, 8.656, 17.878], [9.802, 0.967, 23.224], [1.026, 9.547, 18.065], [0.771, 0.97, 21.833], [3.299, 4.461, 21.635], [1.884, 6.215, 22.117], [6.24, 2.522, 15.773], [4.618, 1.486, 17.607], [0.769, 4.466, 21.831], [8.689, 8.673, 11.476], [3.757, 1.089, 14.946], [3.987, 8.508, 12.304], [8.114, 3.27, 13.922], [4.563, 4.061, 14.795], [7.707, 7.55, 15.6], [10.534, 4.515, 14.027], [0.846, 3.04, 14.752], [9.48, 6.978, 15.317], [5.529, 9.889, 15.863], [2.011, 6.253, 19.923], [5.798, 0.382, 10.776], [7.229, 8.151, 13.974], [2.137, 0.922, 17.998], [7.645, 9.761, 19.94], [7.095, 9.983, 12.263], [3.185, 6.618, 12.361], [10.257, 1.657, 14.005], [7.824, 0.663, 14.114], [7.385, 6.635, 11.764], [6.302, 4.05, 14.111], [0.813, 9.625, 11.005], [10.565, 6.437, 13.899], [4.16, 2.568, 16.047], [10.203, 0.636, 18.399], [7.163, 4.414, 18.054]]}, "run_times": ["melt and quench of 2 cells with the learned potential PET-MAD, 64 runs (170 atoms): 3,307 to 7,091 s each on 4 vCPUs (AMD EPYC, Intel Xeon).", "r²SCAN relaxation, 127 runs (170 atoms): 112 to 1,051 s each on 16 vCPUs (AMD EPYC, Intel Xeon).", "HSE06 single point, 4 runs (170 atoms): 429 to 949 s each on 16 vCPUs (AMD EPYC, Intel Xeon)."]}